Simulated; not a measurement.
{"formula": "CrI2", "space_group": "C2/m", "property": "magnetic ordering temperature, exchange couplings and magnons", "method": {"name": "r²SCAN+U+rVV10 (U = 1 eV on Cr) fit to collinear orders' energies, with a classical Monte Carlo", "program": "The DFT code and UppASD 6.0.2", "known_error": "On oxides and fluorides with a U it was mostly too low, and came within a quarter of the measured ordering temperature for 7 of 9 in our first test but only 1 of 11 in a second, where it gave 0.1 to 2 times the measured one, and it was far too high for a ferromagnetic iodide."}, "notes": ["The couplings are from the energies of collinear orders, with the relaxed crystal held. 20 runs were made, in cells of up to 12 atoms. The k-meshes have 24 to 54 points.", "The Curie–Weiss temperature is much rougher than an ordering temperature, and can have the wrong sign where couplings compete.", "With the same couplings, quantum spins S would have mean-field and Curie–Weiss temperatures (S + 1)/S times as large as these classical ones.", "With a U the couplings and magnons may still be too strong. Classical spins order too low, which can hide that in the temperature.", "The values leave out spin–orbit coupling.", "The remaining notes are on the crystal's structure and ground state.", "In our tests on five chlorides and bromides, the gap in r²SCAN with a U was up to 1.5 eV too narrow.", "r²SCAN+U+rVV10 can choose the wrong magnetic order, or give one to a crystal that really has none."], "caution": "Some of these results are doubtful; see the notes after them.", "values": {"neel_temperature_K": null}, "structure": {"cell": {"a": 7.546, "b": 3.946, "c": 7.519, "beta": 115.26}, "sites": [["Cr", "2a", 0, 0, 0], ["I", "4i", 0.2662, 0, 0.7567]], "relaxed_in": "r²SCAN+U+rVV10 (U = 1 eV on Cr)", "starting_structure": "a calculated one from the Materials Project"}, "ground_state": {"method": "r²SCAN+U+rVV10", "program": "dft", "energy_above_hull_meV_per_atom": 0, "magnetic_order": "antiferromagnetic"}, "notes_on_the_results": {"notes": ["The fit is too poor for any of the figures below to be given as a value. Such a misfit comes from couplings of more than two spins, from orbitals that are filled differently in different orders, or from longer couplings than could be fitted.", "They are fitted to E = −Σ J e·e over pairs of unit vectors, so a positive J favours parallel spins. There are 7 couplings, out to 7.9 Å, which take in those of longer bonds. Of the couplings, 3 are too small to tell from none, and taken as none. The fit misses the energies by 0.84 meV per spin, where those energies span 10 meV per spin. The spins are Cr 4.0 μB, by the orders' net moments.", "The chief couplings in meV, each with the first atom's number of such neighbours and how their spins lie: Cr–Cr +2.62 (2 at 3.95 Å, parallel), −1.66 (4 at 4.26 Å, opposed), +0.41 (4 at 7.10 Å, parallel), −1.02 (2 at 7.89 Å, parallel).", "All of one atom's couplings add up to: Cr +11.5 meV. In such a sum each counts as positive where it favours this order. In the model, parallel spins lie 6.6 meV per spin above this order, with the structure held.", "Cooled in UppASD, the model ends in a spiral or canted state, 0.02 meV per spin below this order. That gain is only 0.3% of the cooled state's energy. In that state the Cr–Cr pairs at 3.95 Å that are parallel in this order have a mean cosine of +0.90, and the Cr–Cr pairs at 7.89 Å that are parallel in this order have a mean cosine of +0.62. That is so near to this order that it counts as the same.", "In a classical Monte Carlo (UppASD) it orders at 26 K, against 44 K in mean field. The Curie–Weiss temperature is −6.9 K.", "Since this order isn't stable in the model, it has no magnons.", "The remaining notes are on the crystal's structure and ground state.", "The lowest calculated mixture of competing phases rests on the fitted energy of Cr, with which that metal's compounds are usually off by 0.1 eV for each of its atoms, and seldom by over 0.3. Alloys and other metal-rich compounds of Cr are left out in r²SCAN+U+rVV10, and one of them might lower the mixture."]}, "run_times": {"this_property": ["r²SCAN+U+rVV10 single point, 14 runs (spin-polarised): from 13 s (6 atoms, 48 k-points) to 32 s (12 atoms, 24 k-points) on 4 vCPUs (AMD EPYC), summing to 4.7 min.", "r²SCAN+U+rVV10 single point, 6 runs (12 atoms, spin-polarised): from 8 s to 14 s (both of those: 24 k-points) on 16 vCPUs (AMD EPYC), summing to 69 s.", "UppASD, classical Heisenberg Monte Carlo temperature scan with the model's ground state (2 spins and 12 couplings per cell, supercells of some thousands of spins): 75 s on 16 vCPUs (AMD EPYC).", "Together these used 57 vCPU-minutes."]}}